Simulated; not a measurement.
{"series": "Os adatoms on free-standing monolayers", "what_changes": "the monolayer", "about": "These values are gathered from the members' own records, and the series may have further members that aren't given here. A pair of members is compared in the methods that have both. The methods disagree on it if two put it in opposite orders, each by more than any stated margin, and it's otherwise too close to tell if one is within that margin. Signs are counted likewise. A percentage is null where the mean size is within the margin. Agreement between methods doesn't show that they're right.", "quantities": [{"quantity": "barrier for hopping, in the easiest direction, in eV", "methods_and_checks": ["Plane-wave PAW in the DFT code. Sites and paths were searched on a learned potential that was corrected to each member's first method, and were converged in every semilocal one, while any hybrid's values are single points. A barrier for hopping is the highest saddle on the lowest route that was found from the adatom's lowest site to a copy of it, less that site's energy. On flat faces, mostly of metals, r²SCAN+rVV10's barriers have a median error of 26% against 87 measurements, which misses our mark of 20%. Only 9 of them weren't on metals."], "members": [{"member": "graphene", "rev-vdW-DF2": 0.417, "PBEsol": 0.653}, {"member": "monolayer 1T-HfSe₂", "note": "Its own record lists a doubt, and the adatom is only metastable on the surface.", "r²SCAN+rVV10": 0.679, "HSE06": 0.7}, {"member": "monolayer 1T-HfS₂", "note": "Its own record lists a doubt.", "r²SCAN+rVV10": 0.849, "rev-vdW-DF2": 0.563, "PBEsol": 0.625, "HSE06": 0.89}, {"member": "monolayer 1T-SnS₂", "note": "Its own record lists a doubt.", "r²SCAN+rVV10": 2.342, "rev-vdW-DF2": 2.142, "PBEsol": 2.153, "HSE06": 2.303}, {"member": "monolayer 1T-ZrS₂", "note": "Its own record lists a doubt.", "r²SCAN+rVV10": 0.881, "rev-vdW-DF2": 0.72, "PBEsol": 0.722, "HSE06": 0.927}, {"member": "monolayer MoSe₂", "note": "Its own record lists a doubt, and the adatom is only metastable on the surface. A rearranged structure has an adsorption energy of -4.01 eV in r²SCAN+rVV10.", "r²SCAN+rVV10": 1.237, "rev-vdW-DF2": 1.477, "HSE06": 1.093}, {"member": "monolayer MoS₂", "r²SCAN+rVV10": 1.462, "rev-vdW-DF2": 1.427, "PBEsol": 1.591, "HSE06": 1.38}, {"member": "monolayer MoTe₂", "note": "Its own record lists a doubt, and the adatom is only metastable on the surface. A rearranged structure has an adsorption energy of -5.21 eV in r²SCAN+rVV10.", "r²SCAN+rVV10": 1.444, "rev-vdW-DF2": 1.393, "PBEsol": 1.528, "HSE06": 1.347}, {"member": "monolayer WSe₂", "note": "Its own record lists a doubt, and the adatom is only metastable on the surface. A rearranged structure has an adsorption energy of -2.72 eV in r²SCAN+rVV10.", "r²SCAN+rVV10": 1.058, "rev-vdW-DF2": 1.382, "PBEsol": 1.629, "HSE06": 0.922}, {"member": "monolayer WS₂", "rev-vdW-DF2": 1.405, "PBEsol": 1.58}, {"member": "monolayer h-BN", "note": "Its own record lists a doubt.", "r²SCAN+rVV10": 0.038, "rev-vdW-DF2": 0.303}]}, {"quantity": "adsorption energy, in eV", "methods_and_checks": ["Plane-wave PAW in the DFT code. Sites and paths were searched on a learned potential that was corrected to each member's first method, and were converged in every semilocal one, while any hybrid's values are single points. An adsorption energy is from the clean slab and the free atom, and is negative where the atom binds. Against 26 measured adsorption energies of metal atoms, nearly all on metals, r²SCAN+rVV10's median error is 26% (0.53 eV; always guessing the measured median gives 15%), and it binds too strongly in 21. That misses our mark of 10%."], "members": [{"member": "graphene", "r²SCAN+rVV10": -0.882, "rev-vdW-DF2": -1.162, "PBEsol": -1.749}, {"member": "monolayer 1T-HfSe₂", "note": "Its own record lists a doubt, and the adatom is only metastable on the surface.", "r²SCAN+rVV10": -4.849, "rev-vdW-DF2": -5.188, "PBEsol": -6.041, "HSE06+D3(BJ)": -4.68}, {"member": "monolayer 1T-HfS₂", "note": "Its own record lists a doubt.", "r²SCAN+rVV10": -4.958, "rev-vdW-DF2": -5.228, "PBEsol": -6.143, "HSE06+D3(BJ)": -4.767}, {"member": "monolayer 1T-PtSe₂", "note": "Its own record lists a doubt, and the adatom is only metastable on the surface. A rearranged structure has an adsorption energy of -5.38 eV in r²SCAN+rVV10.", "r²SCAN+rVV10": -3.363, "rev-vdW-DF2": -3.768, "PBEsol": -4.305, "HSE06+D3(BJ)": -3.023}, {"member": "monolayer 1T-PtS₂", "note": "Its own record lists a doubt, and the adatom is only metastable on the surface. A rearranged structure has an adsorption energy of -5.20 eV in r²SCAN+rVV10.", "r²SCAN+rVV10": -3.964, "rev-vdW-DF2": -4.422, "PBEsol": -5.173, "HSE06+D3(BJ)": -3.46}, {"member": "monolayer 1T-SnS₂", "note": "Its own record lists a doubt.", "r²SCAN+rVV10": -5.562, "rev-vdW-DF2": -6.421, "PBEsol": -6.905, "HSE06+D3(BJ)": -5.253}, {"member": "monolayer 1T-ZrS₂", "note": "Its own record lists a doubt.", "r²SCAN+rVV10": -5.392, "rev-vdW-DF2": -5.668, "PBEsol": -6.582, "HSE06+D3(BJ)": -5.185}, {"member": "monolayer MoSe₂", "note": "Its own record lists a doubt, and the adatom is only metastable on the surface. A rearranged structure has an adsorption energy of -4.01 eV in r²SCAN+rVV10.", "r²SCAN+rVV10": -2.495, "rev-vdW-DF2": -2.709, "PBEsol": -3.343, "HSE06+D3(BJ)": -2.475}, {"member": "monolayer MoS₂", "r²SCAN+rVV10": -2.911, "rev-vdW-DF2": -3.126, "PBEsol": -3.794, "HSE06+D3(BJ)": -2.81}, {"member": "monolayer MoTe₂", "note": "Its own record lists a doubt, and the adatom is only metastable on the surface. A rearranged structure has an adsorption energy of -5.21 eV in r²SCAN+rVV10.", "r²SCAN+rVV10": -2.854, "rev-vdW-DF2": -3.016, "PBEsol": -3.653, "HSE06+D3(BJ)": -2.884}, {"member": "monolayer WSe₂", "note": "Its own record lists a doubt, and the adatom is only metastable on the surface. A rearranged structure has an adsorption energy of -2.72 eV in r²SCAN+rVV10.", "r²SCAN+rVV10": -2.104, "rev-vdW-DF2": -2.355, "PBEsol": -3.01, "HSE06+D3(BJ)": -2.135}, {"member": "monolayer WS₂", "r²SCAN+rVV10": -2.471, "rev-vdW-DF2": -2.718, "PBEsol": -3.41, "HSE06+D3(BJ)": -2.43}, {"member": "monolayer h-BN", "note": "Its own record lists a doubt.", "r²SCAN+rVV10": -0.547, "rev-vdW-DF2": -0.678, "PBEsol": -1.047, "HSE06+D3(BJ)": -0.344}], "agreement": {"margin": 0.02, "all methods": {"on_each_member's_sign": {"agree": 13, "disagree": 0}, "on_each_pair's_order": {"agree": 76, "disagree": 2}}, "rev-vdW-DF2 against r²SCAN+rVV10": {"on_each_member's_sign": {"agree": 13, "disagree": 0}, "on_each_pair's_order": {"agree": 77, "disagree": 0, "too_close_to_tell": 1}, "mean_difference": -0.316, "mean_absolute_difference_as_percent_of_the_mean_size": 9.7, "mean_absolute_difference_in_changes_between_members_as_percent_of_their_mean_size": 9.5}, "PBEsol against r²SCAN+rVV10": {"on_each_member's_sign": {"agree": 13, "disagree": 0}, "on_each_pair's_order": {"agree": 77, "disagree": 1}, "mean_difference": -0.985, "mean_absolute_difference_as_percent_of_the_mean_size": 30.2, "mean_absolute_difference_in_changes_between_members_as_percent_of_their_mean_size": 13.5}, "HSE06+D3(BJ) against r²SCAN+rVV10": {"on_each_member's_sign": {"agree": 12, "disagree": 0}, "on_each_pair's_order": {"agree": 65, "disagree": 1}, "mean_difference": 0.169, "mean_absolute_difference_as_percent_of_the_mean_size": 5.2, "mean_absolute_difference_in_changes_between_members_as_percent_of_their_mean_size": 10.5}}}]}